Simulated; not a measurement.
{"formula": "NiIrZn2", "space_group": "Fm-3m", "property": "relaxed structure and formation energy", "method": {"name": "r²SCAN", "program": "dft", "known_error": "On alloys and other crystals with few anions or none in our tests, it missed measured formation enthalpies by 0.05 eV per atom and volumes by 1.5% on average. Its competing phases and elements may have used any of our builds. Put on one zero, their energies agreed within 0.13 meV per atom in nine of ten, but about one magnetic run in fifty ended in another state."}, "notes": ["A learned potential took the relaxation's first steps, and DFT finished it. No distortion of lower symmetry was looked for, except any that an order of spins or orbitals brings, so the crystal may be unstable against one.", "The values with spin–orbit coupling rest on a further run, with no atom moved. All the others leave it out.", "The hull is built from a list of measured and predicted phases of these elements, in the same method. Most of those were relaxed by a learned potential and then loosely by DFT, which in a few left the potential's cell as it was.", "In our tests the cohesive energies of 22 transition metals missed by 0.4 eV per atom on average, and a compound carries its elements' errors in proportion.", "The states at the Fermi level are averaged over about 0.1 eV.", "The formation energy is relative to ferromagnetic fcc Ni, fcc Ir and hcp Zn.", "The relaxed crystal is itself among the listed phases, one from the Materials Project."], "structure": {"cell": {"a": 5.876}, "sites": [["Ni", "4a", 0, 0, 0], ["Ir", "4b", 0.5, 0.5, 0.5], ["Zn", "8c", 0.25, 0.25, 0.25]], "relaxed_in": "r²SCAN", "before_relaxation": {"source": "a calculated one from the Alexandria database", "space_group": "Fm-3m", "cell": {"a": 5.955}, "sites": [["Ni", "4a", 0, 0, 0], ["Ir", "4b", 0.5, 0.5, 0.5], ["Zn", "8c", 0.25, 0.25, 0.25]]}}, "values": {"formation_energy_eV_per_atom": -0.245, "energy_above_hull_meV_per_atom": 11, "cohesive_energy_eV_per_atom": 3.92, "band_gap_eV": 0.0, "states_at_fermi_level_per_eV_per_atom": 0.37, "unenhanced_sommerfeld_coefficient_mJ_per_K2_per_mol_of_atoms": 0.88, "density_g_per_cm3": 12.5, "volume_Å3_per_atom": 12.68, "magnetic_order": "none", "formation_energy_with_spin_orbit_eV_per_atom": -0.236, "band_gap_with_spin_orbit_eV": 0.0, "states_at_fermi_level_with_spin_orbit_per_eV_per_atom": 0.38, "dimensions_of_bonding": 3, "is_polar": false, "nearest_neighbours_Å": {"Ir–Zn": 2.54, "Ni–Zn": 2.54}, "neighbours": {"Ni": "8 Zn at 2.54 Å and 6 Ir at 2.94 Å", "Ir": "8 Zn at 2.54 Å and 6 Ni at 2.94 Å", "Zn": "4 Ir at 2.54 Å, 4 Ni at 2.54 Å and 6 Zn at 2.94 Å"}, "lowest_mixture_of_other_formulas": [{"formula": "Ni3IrZn4", "space_group": "Pmmm", "share_of_atoms": 0.667, "formation_energy_eV_per_atom": -0.251, "structure_is_from": "Alexandria"}, {"formula": "IrZn", "space_group": "C2/m", "share_of_atoms": 0.333, "formation_energy_eV_per_atom": -0.24, "structure_is_from": "OQMD"}], "energy_above_that_mixture_meV_per_atom": 2}, "notes_on_the_results": {"notes": ["The crystal lies 11 meV per atom above another structure of this formula, one from Alexandria in space group P4/mmm. That structure has a formation energy of −0.256 eV per atom and 12.7 Å³ per atom, and is listed with 4 atoms in its primitive cell. On its own mesh of k-points, that structure's gap is zero in r²SCAN.", "No lower state came from starting with parallel or opposed spins."]}, "run_times": {"relaxation_and_ground_state": ["The learned potential PET-OMat, first guess at the structure, which DFT may not use (4 atoms): 9 s on 4 vCPUs (Intel Xeon).", "r²SCAN single point, 8 runs: from 3 s (4 atoms, 9×9×9 k-mesh, light settings) to 16 s (8 atoms, 432 k-points, spin-polarised, light settings) on 4 vCPUs (Intel Xeon), summing to 63 s.", "r²SCAN relaxation, 2 runs (4 atoms): 5 s (9×9×9 k-mesh, 4 steps) and 7 s (16×16×16 k-mesh, 2 steps) on 4 vCPUs (Intel Xeon).", "r²SCAN single point with band energies (4 atoms, 1,024 k-points, bands at 145 k-points): 9 s on 4 vCPUs (Intel Xeon).", "r²SCAN single point with density of states (4 atoms, 14×14×14 k-mesh): 6 s on 4 vCPUs (Intel Xeon).", "r²SCAN+SOC single point with density of states (4 atoms, 14×14×14 k-mesh): 5 s on 16 vCPUs (AMD EPYC).", "Together these used 7.9 vCPU-minutes."]}}